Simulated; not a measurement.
{"formula": "La2AuAs2O", "space_group": "C2/m", "property": "Bader charges", "method": {"name": "r²SCAN, with Bader's analysis of the density", "program": "our DFT code", "known_error": "In our tests on over 100 crystals, our DFT code's and VASP's mean charges of an element differed by 0.01 e in the median, and by about 0.3 e at most, in perchlorates, where our DFT code's match a calculation with all the electrons."}, "notes": ["Sites are numbered by element in the order of the structure's list, and are given only where an element's atoms differ by 0.05 e or more.", "A Bader charge is not an oxidation state: in a salt it's usually smaller, and in an alloy it also counts how the atoms share the space.", "Our own script averages the atoms' charges, and gives any maximum of the density on a bond between two like atoms of a non-metal or metalloid to those atoms.", "The values leave out spin–orbit coupling."], "caution": "The crystal's structure or ground state is in some doubt; see the notes after the results.", "values": {"mean_charges_e": {"La": 1.84, "Au": -0.58, "As": -0.88, "O": -1.36}, "charges_of_unlike_sites_e": {"La1": 1.94, "La2": 1.75, "As1": -0.91, "As2": -0.84}, "mean_basin_volumes_Å3": {"La": 20.8, "Au": 25.8, "As": 26.5, "O": 14.3}}, "structure": {"cell": {"a": 15.634, "b": 4.393, "c": 10.361, "beta": 130.79}, "sites": [["La", "4i", 0.1356, 0, 0.318], ["La", "4i", 0.1772, 0, 0.7362], ["Au", "4i", 0.4135, 0, 0.1278], ["As", "4i", 0.1463, 0, 0.0279], ["As", "4i", 0.4456, 0, 0.5459], ["O", "4i", 0.2769, 0, 0.628]], "relaxed_in": "r²SCAN", "starting_structure": "a calculated one, made by putting other elements into a structure from the Materials Project or the Crystallography Open Database and relaxing it with the learned potential PET-OMat"}, "ground_state": {"method": "r²SCAN", "program": "our DFT code", "energy_above_hull_meV_per_atom": 0, "magnetic_order": "none"}, "notes_on_the_results": {"notes": ["The remaining notes are on the crystal's structure and ground state.", "In r²SCAN, a gap as narrow as this crystal's is often half the real one, or less."]}, "run_times": {"this_property": ["Our DFT code, r²SCAN single point with Bader charges (12 atoms, 160 k-points): 36 s on 4 vCPUs (AMD EPYC)."]}}